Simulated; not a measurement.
{"formula": "TiSn7O16", "space_group": "Immm", "property": "point defect", "of": {"defect": "interstitial Ti"}, "method": {"name": "r²SCAN supercell at one k-point, searched from several starting structures in PBEsol, relaxed in VASP, given its energies by single points in our DFT code, corrected for its size, and set against HSE06's band edges", "program": "VASP 6.6.1 for the supercells' structures, with our DFT code for their energies, our DFT code for the band edges and the permittivity, and pydefect 0.10.1 for the correction", "known_error": "This sort of defect wasn't checked systematically, but donors' levels deeper than 0.1 eV were 0.4 eV from measured ones on average, and anion vacancies' 0.6 eV; formation energies were 0.5 eV off for Schottky and Frenkel pairs, nearly all in halides, and a like calculation of neutral oxygen vacancies was 0.8 eV off. All those tests but the oxygen vacancies' had VASP's energies for the supercells, and not our DFT code's. The cells weren't relaxed again in our DFT code, which would usually change the energies only slightly. A capture's relaxation and emission peak are more sensitive to that."}, "notes": ["Charges from +4 to +2 were calculated, in a supercell of 96 atoms whose images lie 9.5 Å apart. There, at one mean-value k-point, away from Γ, VASP relaxed seven defect structures with PBEsol, and then, with r²SCAN, the best at each charge that the defect held. A relaxation stops, often at its first step in the second functional, once it is predicted to gain under 4 meV more in the first or 8 meV in the second, and that gain is counted. One that runs out of steps may have up to 50 meV left. The size correction (after Kumagai and Oba) uses a static permittivity of 13.3 to 18.1 by axis.", "The remaining notes are on the crystal's structure and ground state.", "The gap in r²SCAN is typically 20 to 30% too narrow, by our tests."], "values": {"host_band_gap_eV": 3.39, "stable_charges": null, "transition_levels": [{"charges": "+4/+3", "above_valence_band_eV": 2.06, "below_conduction_band_eV": 1.33}, {"charges": "+3/+2", "above_valence_band_eV": null, "below_conduction_band_eV": null}, {"charges": "+2/+1", "above_valence_band_eV": null, "below_conduction_band_eV": null}, {"charges": "+1/0", "above_valence_band_eV": 3.37, "below_conduction_band_eV": 0.02, "kind": "shallow donor"}], "formation_energy_with_fermi_level_at_valence_band_top_eV": {"+4": -6.88, "+3": -4.82, "+2": -1.82, "+1": null, "0": null}, "formation_energy_with_fermi_level_in_mid_gap_eV": -0.1, "growth_for_these_energies": {"favours_the_defect": "most", "chemical_potentials_from_elements_at_0_K_eV": {"Ti": -4.37}, "in_equilibrium_with": ["the phases into which the crystal would decompose, in its place", "elemental Sn", "solid TiO₂ from the Materials Project"]}, "opposite_growth": {"chemical_potentials_from_elements_at_0_K_eV": {"Ti": -7.78}, "in_equilibrium_with": ["the phases into which the crystal would decompose, in its place", "O₂ gas at 1000 K and 1 bar", "solid SnO₂ from the Materials Project"], "adds_to_formation_energy_eV": 3.41}, "unpaired_electrons": {"+4": 0, "+3": 1, "+2": 0}, "capture_of_a_carrier": {"charge_before": 3, "captures": "hole", "zero_phonon_line_eV": 2.06, "relaxation_energy_eV": 0.99, "mean_phonon_energy_meV": 73, "huang_rhys_factor": 13.5, "classical_barrier_to_nonradiative_capture_eV": 0.29, "emission_peak_if_radiative_eV": 1.07, "emission_width_at_300_K_eV": 0.67}}, "structure": {"cell": {"a": 6.7, "b": 6.708, "c": 12.692}, "sites": [["Ti", "2a", 0, 0, 0], ["Sn", "2c", 0.5, 0.5, 0], ["Sn", "4i", 0, 0, 0.2474], ["Sn", "4j", 0.5, 0, 0.1236], ["Sn", "4j", 0.5, 0, 0.3757], ["O", "4e", 0.2988, 0, 0], ["O", "4f", 0.1955, 0.5, 0], ["O", "8l", 0, 0.1904, 0.1189], ["O", "8l", 0, 0.1944, 0.374], ["O", "8m", 0.3058, 0, 0.2499]], "relaxed_in": "r²SCAN", "starting_structure": "an ordered model of a disordered alloy, made by putting other elements into a structure from the Materials Project or the Crystallography Open Database and relaxing it with the learned potential PET-OMat"}, "ground_state": {"method": "r²SCAN", "program": "our DFT code", "energy_above_hull_meV_per_atom": 15, "magnetic_order": "none"}, "notes_on_the_results": {"notes": ["Aligned by the mean electrostatic potential, HSE06's valence-band top lies 0.86 eV below r²SCAN's, and its conduction-band bottom 0.18 eV above r²SCAN's, whose gap is 2.35 eV with the supercell's settings. These values leave out spin–orbit coupling, which hardly changes the ground state's gap. Unless it is said below, a deep level stays put while those edges move, so its depth changes by that edge's shift.", "The formation energies and levels are from single points in our DFT code with r²SCAN, at the same k-point, on the structures that VASP relaxed: the perfect cell's and the defect's at charges of +4, +3 and +2. The elements' energies are our DFT code's too, as the chemical potentials are. The structures, the spins, the orbitals that decide which states count, the band masses and the relaxation that follows a capture are VASP's. So are r²SCAN's own gap and band edges above, and the energy by which the perfect crystal traps a carrier, which therefore compares only roughly with the energies here.", "The level (+1/0) is shallow: no supercell had that charge, and a hydrogen-like model with a calculated band mass of 0.28 free-electron masses binds it by roughly 0.016 eV.", "At a charge of +4, it has 6 O at 1.86 to 2.11 Å. At a charge of +3, with one unpaired electron and 92% of the atoms' spin on two Ti, it has 6 O at 1.89 to 2.16 Å. At a charge of +2, it has 6 O at 1.90 to 2.22 Å.", "These energies put the crystal 15 meV per atom above its competing phases of other formulas, which is within the functional's error, so it is taken as level with them, which narrows the chemical potentials' range or fixes them. From its element at 0 K, whatever else that would form, it costs 4.37 eV less.", "At a charge of +3 the defect can capture a hole from the valence-band top, which frees 2.06 eV. The atoms then move, by 1.6 amu^½ Å in mass-weighted distance, and give 0.99 eV to phonons, so the emission peaks at 1.07 eV. Of that relaxation, 0.28 eV is the correction for the cell's size, mostly for the ions' polarisation beyond it. The motion and its forces are only those within the cell. By the forces that set off that motion, the phonons' mean energy is 73 meV, and so the Huang–Rhys factor is 14. That makes the band 0.63 eV wide at half its height in the cold, and 0.67 eV at 300 K. The two states' parabolas cross 0.29 eV up, which is the classical barrier to capture without light. Any error in HSE06's gap passes into these energies. Stiff modes rule the phonons' mean energy, so the Huang–Rhys factor is a lower bound. The hole is taken from its band's edge, though by this method it first traps itself in this crystal, by 0.30 eV, which would lower the zero-phonon line by as much. In our tests in GaN, this method's emission peaks were 0.15 to 0.9 eV too low.", "Where Ti has a partly filled d or f shell, its levels are less sure, since r²SCAN misplaces such a shell. No run was made at a charge of +1 and 0, so a deeper state there isn't ruled out. No run was made at a negative charge, since the search stops where PBEsol shows no level of the defect's own for more electrons, so such a state isn't ruled out. No search was made for a distortion that traps its electron on the host's atoms, and one so light is taken to stay free.", "O₂ is taken as no richer than at 1000 K and 1 bar, and all else is at 0 K. With the Fermi level near enough to the valence-band top its energy is below zero, so it would form until it had pushed the Fermi level back.", "The size correction reaches 2.4 eV, so the energy at a charge of +4 is less sure. By this method, one electron traps itself in the perfect crystal by 0.21 eV, which is more than a shallow level here binds it. So it may trap itself beside the defect too, and that level be deeper. Each charge's spin was chosen in PBEsol, at a k-point that splits degenerate levels, so a higher one may be the true one. Only its likeliest places were calculated, so a lower one may have been missed. Only the nearest neighbours are listed, so longer bonds may be left out. In such a compound of Ti, HSE06's gap may be too wide as well as too narrow, and the levels' depths err with it. The edges' error also passes into the formation energies of charged states, and of those with a shallow or localised carrier.", "At some charges this defect may be lower with a carrier that traps itself beside it, since such a trap wasn't sought at every charge. So the values that this is likeliest to change aren't given, and the others are for the structures that were found."]}, "run_times": {"this_property": ["Our DFT code, r²SCAN single point, 5 runs: from 19 s (24 atoms, 32 k-points) to 3.2 min (97 atoms, 1 k-point, spin-polarised, charged cell) on 4 vCPUs (Intel Xeon), summing to 7.6 min.", "Our DFT code, HSE06 single point (24 atoms, 32 k-points): 62 s on 16 vCPUs (AMD EPYC).", "Our DFT code, r²SCAN single point with band energies (24 atoms, 75 k-points, bands at 4 k-points): 23 s on 4 vCPUs (Intel Xeon).", "Our DFT code, r²SCAN DFPT Γ-point phonons, permittivity and Born charges with their ground state (24 atoms, 72 k-points, further k-points of its own for the field's response): 95 s on 16 vCPUs (AMD EPYC).", "pydefect, finite-size charge corrections, 12 runs: 3 to 4 s each on 4 vCPUs (AMD EPYC), summing to 37 s.", "Its runs, timed or not, include those on the perfect crystal, and any on an element, but not those behind its hull of competing phases."]}}